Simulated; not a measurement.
{"formula": "WMo2Se6", "space_group": "P-6m2", "property": "large polarons", "method": {"name": "r²SCAN+rVV10, by Fröhlich's model and Feynman's solution of it, from the band masses, the Born charges and the vibrations at Γ, with the response to a field in r²SCAN", "program": "dft", "known_error": "In our tests on six simple semiconductors and halides, the electrons' coupling lay within 20% of the value that follows from measurements in five (listed by Devreese, arXiv:cond-mat/0004497) and was half of it in CuCl (whose measured phonon we took from memory), and holes, edges of d or f bands and compounds of Pb, Bi or Po weren't tested."}, "notes": ["Spin–orbit coupling is left out. Where an edge is made of the levels of W or Se, other than s levels, it can change that carrier's mass severalfold, and the other values change with the mass.", "Masses are in electron masses, at the polar phonons' energy from each band edge, and α is the Fröhlich coupling. The model leaves out short-range forces, which can trap a carrier whatever its α.", "Here k is in the reciprocal vectors of the cell that is given."], "caution": "Some of these results are doubtful; see the notes after them.", "values": {"electron_frohlich_coupling": 0.024, "electron_polaron_binding_meV": 0.84, "electron_polaron_mass_m_e": 0.61, "hole_frohlich_coupling": null, "hole_polaron_binding_meV": null, "hole_polaron_mass_m_e": null, "mean_longitudinal_polar_phonon_meV": 35}, "structure": {"cell": {"a": 3.303, "c": 20.28}, "sites": [["W", "1a", 0, 0, 0], ["Mo", "2h", "1/3", "2/3", 0.3235], ["Se", "2g", 0, 0, 0.2417], ["Se", "2g", 0, 0, 0.4052], ["Se", "2h", "1/3", "2/3", 0.0821]], "relaxed_in": "r²SCAN+rVV10", "starting_structure": "a calculated one from the Alexandria database"}, "ground_state": {"method": "r²SCAN+rVV10", "program": "dft", "energy_above_hull_meV_per_atom": 9, "magnetic_order": "none"}, "notes_on_the_results": {"notes": ["ε∞ is 11.86 and ε₀ is 12.1, and 1/ε∞ − 1/ε₀, as a mean over directions, is 0.00154. The longitudinal polar modes that screen most lie between 31 and 38 meV.", "Electrons, at a point near k = (0.18, 0.18, 0): the conductivity mass is 0.60, and α uses ⟨√m⟩² = 0.61. Summed over the polar modes, α is 0.02, and with a mean phonon of 35 meV the length √(ħ/2mω) is 13.3 Å. The polaron is bound by 0.84 meV, and its mass is 0.61. Another valley at a point near k = (0.33, 0.33, 0.02), 0.08 eV further from the gap, is left out.", "Holes, at A: the conductivity mass is 0.11, and α uses ⟨√m⟩² = 1.3. Summed over the polar modes, α is 0.03, and with a mean phonon of 36 meV the length √(ħ/2mω) is 9.0 Å. The polaron is bound by 1.2 meV, and its mass is 0.11. With the band's anisotropy, the coupling is taken to add to the polaron's mass as α = 0.01 would in a round band. By direction and band, the masses run from about 0.90 to 17 or more, so one mass stands for them only roughly. None of these numbers for the holes counts as a value, since in some directions their band turns back short of the energy at which its mass is fitted, which can make the conductivity mass several times too light.", "The lowest vibration at Γ, at 5 cm⁻¹, is too near zero to tell whether the crystal would distort.", "In this method a strain lowers the structure's energy, so it is mechanically unstable, and these values are for it undistorted.", "With so narrow a calculated gap, ε∞ and a light band's mass can be far off, and the polarons' values with them.", "The remaining notes are on the crystal's structure and ground state.", "At its size, the gap in r²SCAN+rVV10 is typically 20 to 40% too narrow, by our tests, and can be under half the real one."]}, "run_times": {"this_property": ["r²SCAN+rVV10 finite-difference Γ-point phonons with their ground state (9 atoms, 200 k-points): 2.0 min on 16 vCPUs (Intel Xeon).", "r²SCAN DFPT permittivity and Born charges with their ground state (9 atoms, 200 k-points, further k-points of its own for the field's response): 28 s on 16 vCPUs (Intel Xeon).", "r²SCAN+rVV10 single point with band energies (9 atoms, 98 k-points, bands at 99 k-points): 15 s on 16 vCPUs (Intel Xeon).", "r²SCAN+rVV10 single point with band energies, 4 runs (9 atoms, 98 k-points): from 15 s (bands at 5 k-points) to 40 s (bands at 42 k-points) on 4 vCPUs (Intel Xeon), summing to 1.7 min.", "Together these used 51 vCPU-minutes."]}}